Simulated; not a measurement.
{"material": "amorphous SiO₂/largely crystalline HfO₂ with an oxide layer of 50% Ac and 50% Hg", "family": "dipole layers between amorphous silica and largely crystalline hafnia", "design": {"dopant": "Hg", "codopant": "Ac", "share": 50}, "added_cations_1e14_per_cm2": {"Ac": 3.63, "Hg": 3.63}, "method": "Learned potentials made this structure. NEP89 quenched the two films, and PET-MAD relaxed them, and then, with every mass set to 25 u, melted the middle of the stack at 5000 K, held it at 3200 K for 4.5 ps, cooled it to 1400 K in 9 ps and then to 100 K, and relaxed it. r²SCAN at 500 eV (PAW, Γ point, dipole correction) then relaxed it for up to 12 steps, towards 0.12 eV/Å. Atoms tagged 0 stayed where the potentials put them, and those tagged 2 moved as one body. The undoped stacks' and crystalline oxides' values were calculated beforehand in the DFT code, with the same PAW files. A threshold shift is the vacuum step of a blank, which is the same stack with a layer of HfO₂, less this stack's.", "check_against_measurements": "This method missed its check: for six elements, differences between mean shifts were 0.32 V off, where 0.25 was allowed and predicting no change gives 0.44. That supports a large change's direction, and not its size. The other quantities are unchecked. No measured shift was compared for Ac. No measured shift was compared for Hg.", "limits": "There is no silicon channel, gate metal or fixed charge, and the layer was put at the interface by hand. The potentials have no explicit long-range electrostatics. PET-MAD's energies favour large dipoles more than r²SCAN's do, so it probably exaggerates differences between layers. The slab's free faces can set its gap. The melt's height is fixed by an assumed volume for each oxide, which the added thickness mostly repeats.", "note": "This is one small glass. Its step scatters from glass to glass by 0.6 to 1.2 V, depending on the layer, so only the mean of many is a prediction. A state's shares are as the DFT code divides it among the atoms, and another division would give other shares.", "zero_of_the_shifts": "The blank only adds HfO₂ to HfO₂, which should shift nothing, yet its vacuum step lies 0.26 ± 0.05 V from that of the stack with no layer, for an unknown cause. So the zero of these shifts is unsure by about that much, and those from the blank were mostly more negative than the measured ones.", "left_out_of_the_mean_because": "the gap was under 0.2 eV", "r2SCAN": {"vacuum_step_hafnia_less_silica_eV": -1.383, "slab_gap_eV": 0.028, "highest_filled_state_shares": {"O": 0.92, "Si": 0.02, "Hf": 0.01, "Hg": 0.04, "Ac": 0.01}, "lowest_empty_state_shares": {"O": 0.86, "Si": 0.01, "Hf": 0.02, "Hg": 0.08, "Ac": 0.03}, "threshold_shift_V": 0.407, "largest_force_left_eV_per_angstrom": 0.1, "dopants": {"Ac": {"effective_coordination_number": 5.68, "oxygen_bond_angstrom": 2.539, "share_of_its_oxygens_on_Si": 0.2, "share_of_its_oxygens_on_Hf": 0.8}, "Hg": {"effective_coordination_number": 1.74, "oxygen_bond_angstrom": 2.094, "share_of_its_oxygens_on_Si": 0.29, "share_of_its_oxygens_on_Hf": 0.71}}, "Si_O_Si_bridges": 45, "oxygens_on_one_Si": 6, "O_O_bonds": 0}, "structure_from_the_learned_potentials": {"cell_angstrom": [10.5, 10.5, 30.0], "elements": "O O O O O O Si O Si Si Si O O O O O Si Si Si O O O O O O Si Si Si O O O Si O O O O Si O O O O Si O O O O Si Si O O Si Si O O Si O O O O O Si Si Si Si O O O Si O O O Si O O Hf O O Hf O Hf O O O Hf O Hf O O O O Hf O Hf Hf Hf Hf O O O O O O Hf O O O Hf O Hf O O O O Hf O O Hf Hf O O O Hf O O Hf O Hf O O O Hf Hf O O O Hf Hf O O O O Hf O O O O O Hg O Ac O O Hg Ac O Hg O Ac O Ac Hg O", "tags": "101110011011010001010010011000100001011110010000100011110011111001010101211122122221221112212111211211222111121122221212211221122111221221112221111111111111111111", "positions_angstrom": [[8.378, 1.743, 12.279], [5.072, 6.774, 6.667], [5.758, 5.946, 10.043], [7.967, 4.428, 11.858], [1.5, 8.234, 12.037], [7.881, 7.636, 6.33], [1.552, 8.604, 6.672], [5.915, 8.499, 10.974], [4.193, 5.567, 9.981], [4.148, 9.952, 6.505], [8.374, 0.145, 11.878], [3.439, 6.837, 10.655], [2.979, 3.093, 6.574], [3.577, 2.192, 12.607], [3.766, 5.393, 8.397], [9.77, 1.144, 8.762], [4.413, 2.364, 6.806], [5.801, 9.084, 12.504], [8.202, 1.289, 9.166], [4.02, 4.173, 10.802], [1.189, 4.68, 8.156], [5.832, 3.13, 6.498], [1.906, 0.247, 12.32], [2.469, 7.542, 7.537], [9.342, 5.638, 5.609], [1.94, 6.811, 11.33], [3.457, 0.667, 12.058], [9.357, 4.074, 6.056], [6.7, 7.83, 8.522], [0.802, 9.751, 7.536], [1.03, 6.688, 9.994], [0.252, 5.694, 9.017], [4.373, 0.968, 5.958], [9.897, 6.681, 8.017], [2.63, 5.498, 6.074], [8.016, 6.899, 10.653], [3.447, 0.871, 8.959], [7.243, 9.879, 12.733], [0.715, 9.847, 10.098], [7.789, 2.647, 9.937], [9.797, 6.22, 12.387], [7.42, 2.819, 6.778], [1.883, 1.278, 8.776], [4.617, 4.448, 13.428], [0.444, 3.66, 5.968], [4.423, 2.023, 8.394], [1.805, 4.212, 6.699], [0.62, 0.262, 8.775], [5.582, 7.987, 13.609], [3.784, 10.035, 8.098], [9.432, 7.019, 6.477], [6.34, 7.835, 6.944], [4.547, 10.158, 12.698], [9.726, 4.928, 10.02], [6.575, 7.339, 10.06], [3.025, 5.898, 15.041], [8.34, 2.939, 5.37], [7.462, 1.465, 7.711], [4.197, 3.586, 15.919], [3.783, 0.619, 10.487], [4.53, 3.462, 12.183], [8.86, 5.626, 11.207], [4.273, 4.896, 14.988], [3.541, 6.37, 7.122], [8.438, 3.956, 7.454], [7.983, 0.089, 10.265], [2.795, 9.296, 5.8], [7.518, 2.925, 11.508], [5.598, 9.187, 6.38], [9.834, 9.992, 12.25], [0.24, 7.899, 5.933], [0.854, 9.68, 11.692], [7.83, 3.134, 22.612], [6.288, 1.809, 17.322], [2.5, 6.769, 20.425], [8.88, 4.969, 20.927], [7.829, 10.135, 22.613], [3.991, 1.38, 23.109], [9.989, 10.05, 18.406], [1.326, 6.629, 24.204], [7.874, 1.382, 24.57], [10.358, 6.631, 22.811], [10.357, 3.131, 22.813], [8.78, 3.074, 20.269], [2.621, 4.88, 24.581], [1.326, 3.129, 24.205], [9.404, 8.35, 21.019], [1.54, 8.749, 20.324], [0.946, 8.078, 16.812], [7.873, 4.882, 24.568], [6.581, 3.129, 24.199], [3.959, 8.31, 20.975], [9.243, 4.88, 23.097], [2.222, 2.799, 20.612], [1.16, 10.082, 17.051], [10.396, 10.001, 20.314], [0.18, 1.38, 24.625], [8.134, 4.635, 15.628], [2.754, 3.064, 18.674], [5.434, 1.379, 24.63], [3.736, 6.679, 18.891], [1.414, 0.917, 20.487], [1.327, 10.129, 24.205], [0.179, 4.881, 24.627], [2.58, 6.633, 22.623], [2.476, 10.071, 15.558], [0.778, 3.221, 17.918], [0.433, 3.35, 19.953], [3.117, 10.153, 20.27], [10.356, 10.129, 22.814], [1.026, 1.656, 16.785], [3.866, 1.496, 20.963], [5.104, 10.13, 22.818], [6.58, 6.629, 24.198], [2.621, 1.383, 24.582], [5.433, 8.379, 24.63], [5.349, 7.951, 19.25], [9.244, 1.38, 23.097], [8.678, 6.688, 18.324], [2.578, 3.134, 22.622], [7.831, 6.634, 22.612], [8.129, 6.867, 20.309], [5.534, 5.846, 15.481], [2.621, 8.382, 24.579], [3.993, 8.379, 23.108], [0.895, 6.22, 19.44], [7.156, 6.159, 16.553], [5.433, 4.88, 24.63], [7.873, 8.381, 24.567], [9.254, 1.222, 20.962], [0.1, 6.584, 17.724], [7.754, 3.042, 16.806], [0.179, 8.378, 24.627], [5.104, 3.13, 22.818], [2.602, 10.306, 18.307], [6.58, 10.128, 24.199], [9.244, 8.38, 23.097], [5.369, 10.093, 15.801], [7.159, 8.669, 19.857], [6.24, 6.247, 20.058], [5.105, 6.629, 22.816], [3.991, 4.879, 23.109], [2.578, 10.136, 22.623], [3.329, 4.805, 20.936], [4.935, 9.988, 19.233], [2.027, 5.609, 12.343], [0.505, 4.856, 16.9], [0.976, 4.3, 13.465], [8.32, 7.738, 15.733], [7.389, 9.976, 16.726], [8.548, 1.47, 15.721], [5.97, 2.759, 11.88], [9.996, 2.568, 14.592], [5.105, 4.152, 19.25], [5.975, 7.776, 17.356], [6.691, 0.414, 20.409], [6.859, 2.586, 20.031], [3.978, 1.328, 16.536], [9.166, 2.96, 18.238], [3.96, 8.104, 15.334], [8.991, 7.048, 14.001], [6.802, 4.628, 17.812]]}, "structure_after_r2SCAN": {"cell_angstrom": [10.5, 10.5, 30.0], "elements": "O O O O O O Si O Si Si Si O O O O O Si Si Si O O O O O O Si Si Si O O O Si O O O O Si O O O O Si O O O O Si Si O O Si Si O O Si O O O O O Si Si Si Si O O O Si O O O Si O O Hf O O Hf O Hf O O O Hf O Hf O O O O Hf O Hf Hf Hf Hf O O O O O O Hf O O O Hf O Hf O O O O Hf O O Hf Hf O O O Hf O O Hf O Hf O O O Hf Hf O O O Hf Hf O O O O Hf O O O O O Hg O Ac O O Hg Ac O Hg O Ac O Ac Hg O", "tags": "101110011011010001010010011000100001011110010000100011110011111001010101211122122221221112212111211211222111121122221212211221122111221221112221111111111111111111", "positions_angstrom": [[8.381, 1.719, 12.272], [5.072, 6.774, 6.667], [5.764, 5.915, 10.028], [7.979, 4.4, 11.874], [1.473, 8.213, 12.028], [7.881, 7.636, 6.33], [1.552, 8.604, 6.672], [5.901, 8.45, 10.978], [4.199, 5.547, 9.976], [4.148, 9.952, 6.505], [8.36, 0.123, 11.859], [3.45, 6.81, 10.679], [2.979, 3.093, 6.574], [3.57, 2.149, 12.562], [3.766, 5.393, 8.397], [9.77, 1.144, 8.762], [4.413, 2.364, 6.806], [5.798, 9.05, 12.498], [8.202, 1.289, 9.166], [4.012, 4.147, 10.789], [1.189, 4.68, 8.156], [5.832, 3.13, 6.498], [1.886, 0.225, 12.318], [2.469, 7.542, 7.537], [9.342, 5.638, 5.609], [1.941, 6.803, 11.322], [3.443, 0.616, 12.044], [9.357, 4.074, 6.056], [6.7, 7.83, 8.522], [0.802, 9.751, 7.536], [1.042, 6.68, 9.988], [0.252, 5.694, 9.017], [4.373, 0.968, 5.958], [9.897, 6.681, 8.017], [2.63, 5.498, 6.074], [8.017, 6.872, 10.65], [3.447, 0.871, 8.959], [7.213, 9.878, 12.704], [0.71, 9.838, 10.093], [7.798, 2.646, 9.936], [9.807, 6.182, 12.374], [7.42, 2.819, 6.778], [1.883, 1.278, 8.776], [4.622, 4.384, 13.403], [0.444, 3.66, 5.968], [4.423, 2.023, 8.394], [1.805, 4.212, 6.699], [0.62, 0.262, 8.775], [5.632, 7.957, 13.626], [3.784, 10.035, 8.098], [9.432, 7.019, 6.477], [6.34, 7.835, 6.944], [4.506, 10.078, 12.688], [9.738, 4.914, 10.021], [6.578, 7.311, 10.05], [2.981, 5.761, 14.994], [8.34, 2.939, 5.37], [7.462, 1.465, 7.711], [4.226, 3.494, 15.909], [3.784, 0.575, 10.479], [4.531, 3.406, 12.146], [8.855, 5.598, 11.201], [4.286, 4.784, 14.957], [3.541, 6.37, 7.122], [8.438, 3.956, 7.454], [7.974, 0.078, 10.252], [2.795, 9.296, 5.8], [7.524, 2.903, 11.505], [5.598, 9.187, 6.38], [9.814, 9.96, 12.246], [0.24, 7.899, 5.933], [0.832, 9.663, 11.681], [7.678, 3.27, 22.548], [6.34, 1.499, 17.346], [2.292, 6.908, 20.341], [8.717, 5.096, 20.849], [7.678, 10.271, 22.549], [3.84, 1.516, 23.046], [9.819, 10.076, 18.34], [1.174, 6.765, 24.141], [7.722, 1.518, 24.506], [10.206, 6.767, 22.747], [10.206, 3.267, 22.749], [8.665, 3.182, 20.184], [2.469, 5.016, 24.517], [1.175, 3.265, 24.141], [9.154, 8.5, 20.934], [1.356, 8.869, 20.383], [0.753, 8.183, 16.645], [7.722, 5.017, 24.504], [6.429, 3.264, 24.135], [3.824, 8.433, 20.889], [9.092, 5.016, 23.033], [2.031, 2.924, 20.572], [0.967, 10.164, 16.953], [10.235, 10.114, 20.268], [0.028, 1.516, 24.561], [7.969, 4.501, 15.59], [2.597, 3.168, 18.632], [5.282, 1.515, 24.567], [3.554, 6.811, 18.805], [1.228, 1.05, 20.464], [1.175, 10.264, 24.141], [0.028, 5.017, 24.563], [2.428, 6.769, 22.56], [2.47, 10.085, 15.636], [0.655, 3.317, 17.836], [0.269, 3.515, 19.869], [2.93, 10.278, 20.281], [10.204, 10.265, 22.75], [0.901, 1.735, 16.7], [3.7, 1.634, 20.884], [4.953, 10.265, 22.754], [6.429, 6.764, 24.134], [2.469, 1.519, 24.518], [5.282, 8.514, 24.566], [5.136, 8.06, 19.141], [9.092, 1.516, 23.034], [8.471, 6.669, 18.355], [2.427, 3.27, 22.558], [7.679, 6.769, 22.548], [7.99, 6.94, 20.305], [5.454, 5.806, 15.472], [2.47, 8.518, 24.515], [3.841, 8.515, 23.044], [0.714, 6.462, 19.256], [7.065, 6.022, 16.609], [5.282, 5.015, 24.566], [7.721, 8.517, 24.503], [9.126, 1.36, 20.885], [-0.158, 6.702, 17.533], [7.657, 2.901, 16.756], [0.028, 8.514, 24.563], [4.953, 3.265, 22.754], [2.274, 10.413, 18.343], [6.429, 10.264, 24.136], [9.092, 8.515, 23.033], [5.339, 10.024, 15.822], [6.985, 8.985, 19.525], [6.083, 6.471, 20.024], [4.953, 6.764, 22.752], [3.84, 5.015, 23.045], [2.427, 10.272, 22.559], [3.118, 4.952, 20.866], [4.602, 10.079, 19.001], [2.005, 5.596, 12.346], [0.34, 4.943, 16.818], [0.972, 4.273, 13.494], [8.56, 7.388, 15.929], [7.463, 9.76, 16.803], [8.538, 1.397, 15.697], [5.975, 2.72, 11.862], [9.963, 2.514, 14.568], [4.915, 4.294, 19.297], [5.881, 7.704, 17.277], [6.645, 0.514, 20.066], [6.724, 2.613, 19.95], [3.914, 1.263, 16.741], [9.069, 2.945, 18.168], [3.955, 8.05, 15.335], [9.088, 6.836, 14.09], [6.715, 4.502, 17.833]]}, "run_times": ["melt and quench of 2 cells with the learned potential PET-MAD, 64 runs (162 atoms): 2,187 to 12,971 s each on 4 vCPUs (AMD EPYC, Intel Xeon).", "r²SCAN relaxation, 117 runs (162 atoms): 395 to 4,771 s each on 16 vCPUs (AMD EPYC, Intel Xeon).", "HSE06 single point (162 atoms): 1,364 s on 16 vCPUs (AMD EPYC)."]}